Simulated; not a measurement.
{"formula": "Ir4PdIn5", "space_group": "P4/mmm", "property": "optical response and colour of a metal", "method": {"name": "r²SCAN", "program": "dft", "known_error": "In our tests on 21 metals, its reflectance near 633 nm missed the measured one by 4 percentage points in the median, but by 19 to 28 in copper, TiN and AuAl₂, and in an earlier test by 38 in VN."}, "notes": ["The spectrum is that of independent particles, without local fields or spin–orbit coupling. The free electrons' damping isn't calculated, but taken as 0.1 eV. The transitions between bands are smeared by 0.1 eV, and their lifetimes, which would smooth peaks and dips, are left out.", "A reflectance is a flat surface's at normal incidence, and the colour is that of its mirror reflection in daylight. They and ε are means over polarisations. The film is free-standing and has that mean ε, and the sunlight is AM1.5G. The sphere is far smaller than the wavelength, and a value for a range is a mean over photon energy.", "The lowest plasmon is taken as the first energy at which ε₁ rises through zero with an ε₂ under 2, or under 5 if that zero is sharp. The strongest peak of energy loss can lie far higher. Over 8 eV ε₁ often grazes zero, so the plasmon can be many eV wide, and another zero could have counted. Its energy hasn't been tested against measurement."], "structure": {"cell": {"a": 3.077, "c": 17.839}, "sites": [["Pd", "1a", 0, 0, 0], ["Ir", "2g", 0, 0, 0.2011], ["Ir", "2g", 0, 0, 0.4006], ["In", "1d", 0.5, 0.5, 0.5], ["In", "2h", 0.5, 0.5, 0.1036], ["In", "2h", 0.5, 0.5, 0.3019]], "relaxed_in": "r²SCAN", "starting_structure": "a guess, made by putting other elements into a known structure and scaling its cell"}, "values": {"unscreened_plasma_energy_of_free_electrons_eV": 5.74, "least_unscreened_plasma_energy_over_polarisations_eV": 5.38, "polarisation_of_plasmon_and_onset": "along c", "lowest_plasmon_eV": 14.67, "interband_onset_eV": null, "reflectance_percent": {"450 nm": 43, "550 nm": 46, "633 nm": 51, "650 nm": 52}, "permittivity_at_633_nm": {"ε1": 0.03, "ε2": 12}, "interband_ε2": {"0.5 eV": 33, "0.75 eV": 28, "1 eV": 18, "1.25 eV": 17, "1.5 eV": 15, "2 eV": 12, "3 eV": 12, "5 eV": 8.4}, "colour_CIELAB": {"L*": 74, "a*": 3, "b*": 4, "C*": 5}, "sunlight_absorbed_by_an_opaque_piece_percent": 43, "daylight_through_a_10_nm_film_percent": 34, "width_of_hyperbolic_range_eV": 0.0, "absorption_of_a_small_sphere_in_water_um2_per_um3": {"400 to 700 nm": 18, "700 to 1350 nm": 6.6}, "mean_interband_ε2_from_800_to_2500_nm": 22}, "ground_state": {"method": "r²SCAN", "program": "dft", "energy_above_hull_meV_per_atom": 48, "magnetic_order": "none"}, "notes_on_the_results": {"notes": ["The free electrons' plasma energy is 5.74 eV (5.4 across c and 6.4 along c). The plasmon is given for light polarised along c, where the crystal conducts best. That polarisation's ε₁ first rises through zero at 2.47 eV, but with an ε₂ of 8.2 that is too damped to count as a plasmon. The lowest zero that is sharp, or has little loss, is the plasmon at 14.67 eV.", "Up to 8 eV, the mean ε₂ of the transitions between bands has a local peak of 11 at 6.1 eV. For light polarised along c, the ε₂ of the transitions between bands is already over 1 at 0.3 eV, the lowest energy that is looked at, so no onset is given. A clear window, in which it stays under 1 just above the plasmon, is looked for only where the plasmon lies under 5 eV.", "At 633 nm, by axis, ε is 3.6 + 15i across c and −7.2 + 8.3i along c. Depending on the polarisation, it reflects 45% across c and 63% along c, a contrast of 18 points.", "Between 0.5 and 5 eV, a small sphere of it in water absorbs with its most prominent peak at 4.06 eV, where its cross-section for each volume is 42 μm² per μm³ and ε is 0.68 + 7.3i for the polarisation that absorbs most. The sphere's plasmon needs ε₁ near −3.5 and a small ε₂.", "From 1.18 eV to 2.47 eV, ε₁ is negative for one polarisation and positive for another, and that is the widest of several such stretches. But to count as hyperbolic it has to be larger in size than ε₂ in both, and no such range is 0.05 eV wide. Within that stretch it comes nearest at 2.08 eV, where ε is 4.0 + 15i across c and −5.0 + 8.3i along c."]}, "run_times": {"this_property": ["r²SCAN single point with independent-particle optics (10 atoms, 392 k-points, 155 bands, k·p interpolation between the k-points): 2.4 min on 4 vCPUs (AMD EPYC)."]}}